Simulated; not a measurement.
{"formula": "Ag2MnV2Se6", "space_group": "C2/m", "property": "Bader charges", "method": {"name": "r²SCAN, with Bader's analysis of the density", "program": "our DFT code", "known_error": "In our tests on over 100 crystals, our DFT code's and VASP's mean charges of an element differed by 0.01 e in the median, and by about 0.3 e at most, in perchlorates, where our DFT code's match a calculation with all the electrons."}, "notes": ["A Bader charge is not an oxidation state: in a salt it's usually smaller, and in an alloy it also counts how the atoms share the space.", "Our own script averages the atoms' charges, and gives any maximum of the density on a bond between two like atoms of a non-metal or metalloid to those atoms.", "Electrons between the atoms, as in an electride, count as an atom's unless the density has a maximum there.", "The remaining notes are on the crystal's structure and ground state.", "r²SCAN can give a metal moments that are too large, or that the real one lacks, and can choose the wrong order."], "caution": "The crystal's structure or ground state is in some doubt; see the notes after the results.", "values": {"mean_charges_e": {"Ag": 0.33, "Mn": 1.17, "V": 1.38, "Se": -0.77}, "mean_basin_volumes_Å3": {"Ag": 26.9, "Mn": 10.6, "V": 10.5, "Se": 28.4}}, "structure": {"cell": {"a": 6.406, "b": 10.834, "c": 7.405, "beta": 94.22}, "sites": [["Ag", "4g", 0, 0.141, 0], ["Mn", "2c", 0, 0, 0.5], ["V", "4h", 0, 0.3551, 0.5], ["Se", "4i", 0.3457, 0, 0.7074], ["Se", "8j", 0.1448, 0.1694, 0.3188]], "relaxed_in": "r²SCAN", "starting_structure": "a calculated one from the Alexandria database"}, "ground_state": {"method": "r²SCAN", "program": "our DFT code", "energy_above_hull_meV_per_atom": 37, "magnetic_order": "ferromagnetic", "kind_of_order_is_decided_in_this_method": false}, "notes_on_the_results": {"notes": ["The remaining notes are on the crystal's structure and ground state.", "The magnetic order is undecided, since the lowest states are too close to rank with confidence.", "The ground state's bands, in r²SCAN, touch or overlap only slightly, and that functional can close a real gap."]}, "run_times": {"this_property": ["Our DFT code, r²SCAN single point with Bader charges (11 atoms, 384 k-points, spin-polarised): 70 s on 16 vCPUs (AMD EPYC)."]}}